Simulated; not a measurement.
{"formula": "MnB2O4", "space_group": "P2_1/c", "property": "orbital make-up of the electronic states", "method": {"name": "r²SCAN+U (U = 1.7 eV on Mn), with Löwdin's projections of the states", "program": "our DFT code", "known_error": "In our tests on eleven compounds of Cr to Ni, VASP's U, which acts on other orbitals than our DFT code's, gave the d states 1 to 9 points more of the valence edge, in one made the lowest empty state another band's, and moved the d states' centre up by up to 0.4 eV and the anion's p down by up to 0.6 in the five where those were compared, while another choice of orbitals often changes a share by 10 to 60% of itself."}, "notes": ["Our DFT code projects the states on free atoms' orbitals, made orthogonal by Löwdin's method, and our own script averages over energy, so counts and shares are approximate.", "A shell's centre is the mean energy of the middle 80% of its filled states, over all its element's atoms, and its marks are the means around their 10% and 90% points. Its count includes its share of the bonds, so a formally empty shell has one too.", "What a shell has below the lowest energy that is counted, as in the 2s bands of N, O and F, is left out, so its count can be short.", "Energies are from the valence-band top, and states are counted down to −12 eV. A shell may have gaps between its marks, so its centre is a mean and needn't be a level. Weight in a distant band can pull a mark far out, and the centre too.", "The U lowers the filled states of the shell that it acts on and raises the empty ones, so these figures depend on its size.", "The shares of the highest filled and the lowest empty state are means over any states that are degenerate with them. Those within 0.3 eV can differ, since a flatter band nearby can outweigh that state.", "The rest of the states lies in shells that aren't named, such as most elements' outer s, or in no orbital, as between the atoms. Most metals' empty p shells aren't projected on, so their neighbours' counts and shares take in part of that weight.", "The remaining notes are on the crystal's structure and ground state.", "In our tests on oxides of divalent Mn or Ni, the gap in r²SCAN with a U was mostly too narrow, by up to 1.8 eV.", "r²SCAN+U can choose the wrong magnetic order, or give one to a crystal that really has none."], "values": {"filled_shells": {"Mn 3d": {"electrons_per_atom": 5.2, "centre_eV": -2.21, "lower_mark_eV": -4.5, "upper_mark_eV": -0.4}, "B 2p": {"electrons_per_atom": 1.1, "centre_eV": -6.79, "lower_mark_eV": -8.9, "upper_mark_eV": -3.6}, "O 2p": {"electrons_per_atom": 5.0, "centre_eV": -4.25, "lower_mark_eV": -8.5, "upper_mark_eV": -1.3}}, "shares_within_0.3_eV_of_the_valence_band_top_percent": {"Mn 3d": 49, "O 2p": 46, "B 2p": 1, "the rest": 4}, "shares_within_0.3_eV_of_the_conduction_band_bottom_percent": {"Mn 3d": 91, "O 2p": 3, "B 2p": 2, "the rest": 5}, "shares_of_the_highest_filled_state_percent": {"Mn 3d": 48, "O 2p": 48, "B 2p": 1, "the rest": 3}, "shares_of_the_lowest_empty_state_percent": {"Mn 3d": 64, "O 2p": 2, "B 2p": 2, "the rest": 32}}, "structure": {"cell": {"a": 7.121, "b": 7.468, "c": 8.79, "beta": 94.13}, "sites": [["Mn", "4e", 0.0003, 0.2141, 0.3754], ["Mn", "4e", 0.4705, 0.7425, 0.6426], ["B", "4e", 0.1824, 0.0679, 0.1378], ["B", "4e", 0.2055, 0.5637, 0.3684], ["B", "4e", 0.302, 0.1005, 0.6199], ["B", "4e", 0.3119, 0.5977, 0.8838], ["O", "4e", 0.0097, 0.5044, 0.3289], ["O", "4e", 0.1685, 0.2481, 0.5813], ["O", "4e", 0.2217, 0.7481, 0.3067], ["O", "4e", 0.2315, 0.559, 0.0316], ["O", "4e", 0.2603, 0.5587, 0.5309], ["O", "4e", 0.297, 0.0618, 0.2858], ["O", "4e", 0.3226, 0.0575, 0.7835], ["O", "4e", 0.4891, 0.1568, 0.5791]], "relaxed_in": "r²SCAN+U (U = 1.7 eV on Mn)", "starting_structure": "a calculated one from the Materials Project"}, "ground_state": {"method": "r²SCAN+U", "program": "our DFT code", "energy_above_hull_meV_per_atom": 20, "magnetic_order": "antiferromagnetic"}, "run_times": {"this_property": ["Our DFT code, r²SCAN+U single point with density of states (56 atoms, 48 k-points, 448-point k-mesh for the density of states, spin-polarised): 7.9 min on 16 vCPUs (AMD EPYC)."]}}